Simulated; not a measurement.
{"formula": "SrCuSbSe3", "space_group": "P2_1/m", "property": "lattice thermal conductivity", "of": {"temperature_K": 300}, "method": {"name": "the phonons' Boltzmann equation with three-phonon, four-phonon and isotope scattering, and wave-like tunnelling between branches, on forces from r²SCAN+rVV10", "program": "The DFT code, phono3py 4.13 and FourPhonon 1.3, with our own scripts for the force constants", "known_error": "In our tests near 300 K, some in PBEsol, crystals that were too anharmonic for this method or had imaginary modes came out at 0.3 to 4 times the measured value."}, "notes": ["The crystal is taken as perfectly ordered, and any mixing of its elements on one kind of site, as in a solid solution, would usually lower the conductivity, and greatly if their masses differ widely.", "An element's sites are numbered in the order in which the structure lists them.", "Wavevectors q are in the reciprocal axes of the conventional cell.", "The values leave out spin–orbit coupling.", "The remaining notes are on the crystal's structure and ground state.", "r²SCAN+rVV10 puts Cu's and Ag's filled d levels too high, so such a compound's gap is typically 0.6 to 1.1 eV too narrow, and can close."], "caution": "Some of these results are doubtful; see the notes after them.", "values": {"conductivity_W_per_m_K": null}, "structure": {"cell": {"a": 8.588, "b": 4.071, "c": 8.912, "beta": 103.3}, "sites": [["Sr", "2e", 0.1812, 0.25, 0.2443], ["Cu", "2e", 0.0721, 0.25, 0.5773], ["Sb", "2e", 0.6677, 0.25, 0.158], ["Se", "2e", 0.1061, 0.25, 0.8689], ["Se", "2e", 0.5652, 0.25, 0.8278], ["Se", "2e", 0.7793, 0.25, 0.4837]], "relaxed_in": "r²SCAN+rVV10", "starting_structure": "a calculated one from the Alexandria database"}, "ground_state": {"method": "r²SCAN+rVV10", "program": "dft", "energy_above_hull_meV_per_atom": 49, "magnetic_order": "none"}, "notes_on_the_results": {"notes": ["The conductivity isn't settled, since at 300 K the calculated widths of its phonons are on average 8.7% of their frequencies, and we trust this perturbation theory only up to 8%. The fitted force constants give no imaginary phonon.", "The solution itself came to 1.06 W/(m K), as a mean over directions. That and the figures below may be far off, and count as no values. In our tests, crystals that were too anharmonic mostly came out at 0.4 to 0.9 times their measured conductivities, but CuI at 4 times. The force constants were fitted to the forces in 118 randomly displaced supercells, with Born charges found by perturbation theory with r²SCAN.", "By direction, the solution came to 0.83 W/(m K) along a, 1.49 along b and 0.86 along c.", "The heat capacity is 1.59 MJ/(m³ K). In displacements as large as classical thermal motion's, the cubic forces are 24% of the harmonic ones. The strongest bonds set that figure, which says little of a loosely held atom. Over all the modes, most of which carry little heat, the phonons' widths are on average 8.7% of their frequencies. Four-phonon collisions make 10% of the scattering of those that carry the heat.", "Half of the heat is carried by phonons below 31 cm⁻¹, and nine tenths below 102, in a spectrum that reaches 202. Half is carried by free paths of over 15 nm, in modes that hold 0.68% of the heat capacity. Half is carried by phonons that are faster than 1.8 km/s, and half by those that live longer than 7.1 ps. These medians follow whichever modes still carry the heat, so more scattering can raise them.", "By frequency, in steps of 20 cm⁻¹ from zero, the shares of the heat are 25, 37, 17, 8, 3, 5 and 3%, with 3% above 140. By branch, counted from the lowest at each wavevector, the first 6 carry 28, 22, 20, 5, 3 and 2%, and the other 30 together 20%.", "These are the 8 modes with the largest shares of the heat on this mesh of 735 wavevectors, each with its number of equivalent wavevectors, its frequency, speed and lifetime, and their joint share: branch 1 at q = (0, 0, 1/7), ×2, 10 cm⁻¹, 1.9 km/s, 100 ps, 3.5%; branch 3 at q = (0, 1/15, 0), ×2, 23 cm⁻¹, 4.2 km/s, 17 ps, 2.7%; branch 3 at q = (1/7, 0, −1/7), ×2, 26 cm⁻¹, 3.5 km/s, 22 ps, 2.5%; branch 1 at q = (0, 1/15, 0), ×2, 10 cm⁻¹, 1.9 km/s, 72 ps, 2.4%; branch 3 at q = (0, 1/15, 1/7), ×4, 29 cm⁻¹, 3.7 km/s, 11 ps, 2.3%; branch 2 at q = (1/7, 1/15, 0), ×4, 16 cm⁻¹, 2.1 km/s, 33 ps, 2.2%; branch 1 at q = (1/7, 0, 0), ×2, 11 cm⁻¹, 2.0 km/s, 55 ps, 2.1%; branch 3 at q = (1/7, 0, 0), ×2, 19 cm⁻¹, 3.1 km/s, 22 ps, 2.0%. The modes nearest Γ also stand for the longer waves that the mesh misses, so their shares, and those of the lowest frequencies, depend on the mesh.", "It would be 8% higher without four-phonon scattering, the same with one isotope of each element, and the same by relaxation times, which treat every collision as resisting the flow. Tunnelling between modes gives 30% of it, or 0.32 W/(m K), which is left out of the shares of the heat above. Our own correction for the longest sound waves, which phono3py's mesh samples poorly, gives 10% of the conductivity. In grains of 100 nm, whose walls scatter every phonon, it is 0.90 W/(m K), or 85% as much. That includes 0.32 W/(m K) of tunnelling, which was calculated again with the walls' scattering added to the modes' widths. Of the heat in those grains, tunnelling aside, half is carried below 37 cm⁻¹ and nine tenths below 111, and the lowest three branches carry 64%. With tunnelling, the conductivity within such a grain is 0.70 W/(m K) along a, 1.31 along b and 0.68 along c. Tunnelling isn't calculated again for the mean values without four-phonon scattering and with one isotope of each element, but is held at 0.32 W/(m K).", "By the fitted force constants, the lowest optical mode at Γ is 42 cm⁻¹, moving the atoms mostly along a, with 47% of its kinetic energy on Se (35% on Se3), 33% on Cu and 12% on Sr; and the lowest mode of the waves that double the cell, at q = (1/2, 0, 1/2), is 24 cm⁻¹, with 49% of its kinetic energy on Se (34% on Se3 and 12% on Se2), 31% on Cu and 19% on Sb. Under 40 cm⁻¹ the fit can be off by tens of cm⁻¹, and can hide a weak instability. A mode can be low because its atoms are heavy, so these shares needn't show which atom is held most loosely.", "At 300 K its phonons are strongly damped. Heat then also shifts their frequencies, which is left out, and can change the value by a third or more.", "A separate calculation of its harmonic spectrum, by frozen waves, found no imaginary mode at its own wavevectors."]}, "run_times": {"this_property": ["Drawing of randomly displaced supercells: 1 s on 4 vCPUs (Intel Xeon).", "r²SCAN+rVV10 single point, 122 runs: from 6 s (48 atoms, 4 k-points) to 2.0 min (60 atoms, 18 k-points) on 16 vCPUs, summing to 50 min.", "r²SCAN DFPT permittivity and Born charges with their ground state (12 atoms, 72 k-points, 468-point k-mesh for the density and further k-points of its own for the field's response): 3.7 min on 16 vCPUs (AMD EPYC).", "phono3py and FourPhonon, phonon Boltzmann transport with three-phonon scattering and randomly sampled four-phonon processes, after a fit of force constants to given forces (12 atoms, 735 three-phonon q-points): 7.2 min on 16 vCPUs (AMD EPYC).", "Together these used 16 vCPU-hours."]}}